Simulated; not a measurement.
{"formula": "Y2CoAu", "space_group": "P4/mmm", "property": "magnetic ground state among collinear orders", "method": {"name": "r²SCAN", "program": "dft", "known_error": "On metals of V to Ni other than oxides and halides in our tests, it told rightly whether a magnet has a net moment or is an antiferromagnet in 82 of 96, made strong magnets' net moments 14% too large on average, and gave moments to 13 of 22 that have no magnetic order. Its competing phases and elements may have used any of our builds. Put on one zero, their energies agreed within 0.13 meV per atom in nine of ten, but about one magnetic run in fifty ended in another state."}, "notes": ["The moments are spins alone, and a site's is that within a sphere whose radius is about 0.4 of its atom's shortest bond.", "The values with spin–orbit coupling rest on a further run, with no atom moved and the spins started along c. All the others leave it out.", "r²SCAN puts the magnetic metals Cr, Fe and Co too low in energy beside many of their compounds, so one that has been made can seem unstable, most of all where that element is among its competing phases.", "Plain r²SCAN's moments in the antiferromagnetic metals that we tested were about right where the measured ones are large, but 1 to 2 μB too high where those are about 2 μB or less. Plain r²SCAN also gives moments, small or large, to many metals that have no magnetic order."], "caution": "Some of these results are doubtful; see the notes after them.", "values": {"magnetic_order": "antiferromagnetic", "kind_of_order_is_decided_in_this_method": true, "net_moment_μB_per_formula_unit": 0.0, "site_moments_μB": {"Y": [0.15, -0.15], "Co": [1.57, -1.57]}, "with_spin_orbit": {"sizes_of_spin_moments_μB": {"Y": 0.15, "Co": 1.59}}, "without_it_on_the_same_k_points": {"sizes_of_spin_moments_μB": {"Y": 0.16, "Co": 1.59}}, "list_of_orders": [{"order": "the ground state's order (spins opposed in none of the Co–Co pairs at 3.51 Å and all at 6.94 Å)", "energy_meV_per_magnetic_atom": -4.1}, {"order": "spins opposed in none of the Co–Co pairs at 3.51 Å and half at 6.94 Å", "energy_meV_per_magnetic_atom": -2.3}, {"order": "parallel spins", "energy_meV_per_magnetic_atom": 0}, {"order": "spins opposed in 1/4 of the Co–Co pairs at 3.51 Å and none at 6.94 Å", "energy_meV_per_magnetic_atom": 50}, {"order": "spins opposed in all of the Co–Co pairs at 3.51 Å and none at 6.94 Å", "energy_meV_per_magnetic_atom": 170}]}, "structure": {"cell": {"a": 3.474, "c": 7.074}, "sites": [["Y", "2g", 0, 0, 0.2353], ["Co", "1c", 0.5, 0.5, 0], ["Au", "1d", 0.5, 0.5, 0.5]], "relaxed_in": "r²SCAN", "starting_structure": "a calculated one from the Alexandria database"}, "ground_state": {"method": "r²SCAN", "program": "dft", "energy_above_hull_meV_per_atom": 35}, "notes_on_the_results": {"notes": ["By their coarse meshes of k-points, the list's energies can be several meV off.", "Spins are parallel out to 6.95 Å, and opposed in all of the Co–Co pairs at 7.07 Å and in none at 7.77 Å. The spins form alternating (001) layers, 7.1 Å apart.", "This is the lowest state found from nine collinear starts. The list's distances and energies, per Co, are from rougher runs with fewer k-points, on the structure relaxed from parallel spins. With the two compared states relaxed and with the full k-points, this state lies 25 meV per Co below parallel spins. The list leaves out further states, from +95 up.", "This order ends lower than in the list, after a relaxation that strains the crystal by up to 1.9%."]}}